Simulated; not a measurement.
{"formula": "TaRhP", "space_group": "Pnma", "property": "surface energy and work function", "of": {"face": "(0 0 1)", "termination": "Rh, with P at 0.46 Å beneath it as cut"}, "method": {"name": "r²SCAN on a slab", "program": "dft", "known_error": "In our r²SCAN tests, work functions were 0.2 eV too low on average and up to 0.7 (37 faces of 16 crystals), and five elements' mean surface energies within 21% of measurement; compounds' are untested."}, "notes": ["The surface stress is rough: in our test on one face of a metal, it went from 0.8 to 1.9 N/m with the mesh and the thickness.", "The slab is bare and stoichiometric. A learned potential (PET-OMat) chose its cut and starting positions, from which r²SCAN relaxed it. A reconstruction may have been missed, and no other thickness was tried.", "The values leave out spin–orbit coupling."], "structure": {"cell": {"a": 6.318, "b": 3.73, "c": 7.161}, "sites": [["Ta", "4c", 0.0302, 0.25, 0.1655], ["Rh", "4c", 0.1495, 0.25, 0.5629], ["P", "4c", 0.265, 0.25, 0.8729]], "relaxed_in": "r²SCAN", "starting_structure": "a calculated one from the Materials Project", "slab": {"atoms": 24, "thickness_A": 14.3, "surface_cell": {"a": 3.73, "b": 6.32, "gamma": 90.0}}}, "values": {"surface_energy_J_per_m2": 2.12, "work_function_eV": 4.51, "tensile_surface_stress_averaged_over_directions_N_per_m": 4.0, "outer_atoms_move_out_from_slab_middle_A": {"Rh": -0.18}}, "ground_state": {"method": "r²SCAN", "program": "dft", "energy_above_hull_meV_per_atom": 32, "magnetic_order": "none"}, "notes_on_the_results": {"notes": ["The cut breaks 17.0 Rh–P (2.37 Å), 17.0 Ta–Rh (2.91 to 2.94 Å), 8.5 Rh–Rh (2.80 Å), 8.5 Ta–P (2.57 Å) and 8.5 Ta–Ta (3.04 Å) bonds per nm², for the two new faces together.", "Another cut of this face gives 2.21 J/m²."]}, "run_times": {"this_property": ["The learned potential PET-OMat, first guess at the structure, which DFT may not use (12 atoms): 8 s on 4 vCPUs (AMD EPYC).", "The learned potential PET-OMat, screening and relaxations of candidate slabs, 3 runs (at most 112 atoms): from 40 s (1 face) to 3.5 min (13 faces) on 16 vCPUs, summing to 5.2 min.", "r²SCAN relaxation in a fixed cell, 4 runs (cell with vacuum): from 55 s (24 atoms, 60 k-points, 7 steps) to 81 s (60 atoms, 24 k-points, 9 steps) on 16 vCPUs, summing to 4.4 min.", "r²SCAN single point, 2 runs: 3.7 min (12 atoms, 1,296 k-points) and 4.8 min (60 atoms, 48 k-points, cell with vacuum) on 4 vCPUs (Intel Xeon).", "r²SCAN single point, 5 runs: from 14 s (12 atoms, 1,320 k-points) to 76 s (24 atoms, 135 k-points, cell with vacuum) on 16 vCPUs (Intel Xeon), summing to 3.0 min.", "Together these used 3.9 vCPU-hours.", "These runs were for 4 cuts of its faces together."]}}